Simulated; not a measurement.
{"formula": "Cs2ZnFe(CN)6", "space_group": "Fm-3m", "property": "effective masses", "method": {"name": "r²SCAN without spin–orbit coupling or phonons, as the bare bands' conductivity masses, averaged over each edge's carriers at 300 K", "program": "The DFT code and BoltzTraP2 26.3.1"}, "notes": ["The distance to the next band is the least at one k-point, among the states within 0.1 eV of the edge.", "The remaining notes are on the crystal's structure and ground state.", "The gap in r²SCAN is typically 20 to 30% too narrow, by our tests."], "caution": "Some of these results are doubtful; see the notes after them.", "structure": {"cell": {"a": 10.349}, "sites": [["Cs", "8c", 0.25, 0.25, 0.25], ["Zn", "4a", 0, 0, 0], ["Fe", "4b", 0.5, 0.5, 0.5], ["C", "24e", 0.3185, 0, 0], ["N", "24e", 0.2056, 0, 0]], "relaxed_in": "r²SCAN", "starting_structure": "a calculated one from the Materials Project"}, "values": {"electron_mass_mₑ": 3.5, "electron_density_of_states_mass_mₑ": 7.1, "effective_density_of_conduction_states_at_300_K_per_cm3": 4.7e+20, "conduction_bottom_at": "Γ", "distance_to_the_next_conduction_band_eV": 0.0, "hole_mass_mₑ": 3.3, "hole_density_of_states_mass_mₑ": 13, "effective_density_of_valence_states_at_300_K_per_cm3": 1.2e+21, "valence_top_at": "X", "distance_to_the_next_valence_band_eV": 0.0}, "ground_state": {"method": "r²SCAN", "program": "dft", "energy_above_hull_meV_per_atom": 11, "magnetic_order": "none"}, "notes_on_the_results": {"notes": ["Two bands meet at the conduction bottom, to within 5 meV.", "Two bands meet at the valence top, to within 5 meV."], "on_the_method": {"known_error": "We have no test on bands as narrow as its electrons' and holes', whose masses depend strongly on the functional, and whose real carriers often hop as small polarons."}}, "run_times": {"this_property": ["r²SCAN single point with band energies, 2 runs (16 atoms, 4×4×4 k-mesh): 4 s (bands at 1 k-point) and 10 s (bands at 16 k-points) on 4 vCPUs.", "r²SCAN single point with band energies, 4 runs (16 atoms, 4×4×4 k-mesh): from 5 s (bands at 122 k-points) to 23 s (bands at 320 k-points) on 16 vCPUs, summing to 51 s.", "BoltzTraP2, band interpolation and Boltzmann transport (16 atoms, 12 bands, 194 irreducible k-points): 6 s on 4 vCPUs (Intel Xeon).", "Together these used 15 vCPU-minutes."]}}